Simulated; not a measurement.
{"material": "amorphous SiO₂/largely crystalline HfO₂ with an oxide layer of 50% Ca and 50% Zr", "family": "dipole layers between amorphous silica and largely crystalline hafnia", "design": {"dopant": "Zr", "codopant": "Ca", "share": 50}, "added_cations_1e14_per_cm2": {"Ca": 3.63, "Zr": 3.63}, "method": "Learned potentials made this structure. NEP89 quenched the two films, and PET-MAD relaxed them, and then, with every mass set to 25 u, melted the middle of the stack at 5000 K, held it at 3200 K for 4.5 ps, cooled it to 1400 K in 9 ps and then to 100 K, and relaxed it. r²SCAN at 500 eV (PAW, Γ point, dipole correction) then relaxed it for up to 12 steps, towards 0.12 eV/Å. Atoms tagged 0 stayed where the potentials put them, and those tagged 2 moved as one body. The undoped stacks' and crystalline oxides' values were calculated beforehand in the DFT code, with the same PAW files. A threshold shift is the vacuum step of a blank, which is the same stack with a layer of HfO₂, less this stack's.", "check_against_measurements": "This method missed its check: for six elements, differences between mean shifts were 0.32 V off, where 0.25 was allowed and predicting no change gives 0.44. That supports a large change's direction, and not its size. The other quantities are unchecked. No measured shift was compared for Ca. No measured shift was compared for Zr.", "limits": "There is no silicon channel, gate metal or fixed charge, and the layer was put at the interface by hand. The potentials have no explicit long-range electrostatics. PET-MAD's energies favour large dipoles more than r²SCAN's do, so it probably exaggerates differences between layers. The slab's free faces can set its gap. The melt's height is fixed by an assumed volume for each oxide, which the added thickness mostly repeats.", "note": "This is one small glass. Its step scatters from glass to glass by 0.6 to 1.2 V, depending on the layer, so only the mean of many is a prediction. A state's shares are as the DFT code divides it among the atoms, and another division would give other shares.", "zero_of_the_shifts": "The blank only adds HfO₂ to HfO₂, which should shift nothing, yet its vacuum step lies 0.26 ± 0.05 V from that of the stack with no layer, for an unknown cause. So the zero of these shifts is unsure by about that much, and those from the blank were mostly more negative than the measured ones.", "threshold_shift_of_all_cells_V": {"mean": -0.482, "standard_error": 0.075, "cells": 127, "mean_from_the_stack_with_no_layer": -0.213}, "r2SCAN": {"vacuum_step_hafnia_less_silica_eV": -1.011, "slab_gap_eV": 4.068, "highest_filled_state_shares": {"O": 0.95, "Si": 0.0, "Hf": 0.05, "Zr": 0.0, "Ca": 0.0}, "lowest_empty_state_shares": {"O": 0.33, "Si": 0.01, "Hf": 0.13, "Zr": 0.53, "Ca": 0.01}, "threshold_shift_V": -0.159, "largest_force_left_eV_per_angstrom": 0.116, "dopants": {"Ca": {"effective_coordination_number": 4.54, "oxygen_bond_angstrom": 2.297, "share_of_its_oxygens_on_Si": 0.53, "share_of_its_oxygens_on_Hf": 0.47}, "Zr": {"effective_coordination_number": 5.31, "oxygen_bond_angstrom": 2.087, "share_of_its_oxygens_on_Si": 0.35, "share_of_its_oxygens_on_Hf": 0.65}}, "Si_O_Si_bridges": 41, "oxygens_on_one_Si": 14, "O_O_bonds": 0}, "structure_from_the_learned_potentials": {"cell_angstrom": [10.5, 10.5, 29.0], "elements": "O O O O O Si Si O O O O O O O Si O O Si O O O Si Si Si Si O O Si O O O Si O Si O O O O O O O Si O O O Si O Si O O Si Si O O Si O Si O O Si Si O O O Si O Si O O Si O Si Hf Hf Hf Hf Hf O O O O Hf O O Hf O Hf Hf Hf O O O O Hf O Hf O O O O O O O O O O O O O O O Hf Hf O Hf O Hf O O O Hf O Hf O O O O Hf O Hf O Hf Hf Hf O O O O O O O O O Hf O O Zr O Zr O Zr O O Ca O Ca Ca O Zr O O O Ca O", "tags": "11101111001111100001111010001011000001101101100001000001001011000110000121212121212221212211122211122221221121121221221211112211111121221221221111111111111111111111", "positions_angstrom": [[0.804, 6.778, 19.428], [2.492, 7.557, 10.495], [2.095, 4.971, 10.335], [6.349, 4.383, 5.902], [7.011, 8.779, 9.656], [3.096, 2.295, 16.137], [1.95, 6.331, 11.376], [0.203, 0.212, 14.949], [3.03, 7.819, 6.255], [0.044, 4.913, 8.633], [10.345, 0.224, 10.143], [0.156, 3.984, 12.316], [7.356, 4.503, 11.386], [5.404, 6.186, 11.888], [0.921, 0.085, 11.36], [4.617, 9.996, 6.423], [5.6, 1.878, 5.909], [1.66, 4.864, 8.689], [2.139, 3.711, 7.657], [6.051, 8.642, 18.198], [7.871, 6.971, 11.45], [4.507, 5.8, 13.196], [2.466, 8.874, 9.575], [7.954, 4.515, 6.167], [6.69, 5.94, 10.942], [3.749, 8.804, 8.604], [10.024, 2.492, 7.588], [2.183, 3.877, 6.036], [6.767, 2.578, 9.905], [4.959, 3.397, 7.982], [8.628, 2.207, 12.054], [10.086, 2.754, 11.524], [3.728, 3.622, 5.606], [8.817, 10.15, 6.303], [9.662, 0.844, 5.571], [1.021, 2.878, 5.441], [1.15, 9.013, 8.601], [4.332, 4.183, 13.244], [6.421, 6.315, 9.385], [2.187, 6.271, 8.094], [0.591, 6.65, 12.129], [7.218, 2.816, 11.424], [5.723, 0.973, 8.381], [9.511, 8.371, 9.989], [2.333, 10.111, 10.662], [6.803, 7.678, 8.454], [1.872, 5.429, 5.627], [10.202, 9.527, 9.085], [5.679, 7.827, 7.285], [0.892, 1.696, 11.734], [5.149, 3.364, 6.354], [10.038, 2.383, 5.96], [9.385, 9.998, 7.804], [8.171, 4.303, 7.782], [5.798, 0.552, 6.799], [4.103, 2.372, 10.225], [9.48, 3.697, 8.53], [8.848, 3.365, 5.42], [7.266, 4.003, 14.074], [4.233, 8.568, 7.09], [8.135, 8.498, 10.846], [9.578, 3.076, 10.003], [7.244, 10.468, 6.42], [8.555, 5.945, 5.65], [9.135, 7.288, 6.369], [2.978, 6.274, 12.718], [5.297, 2.326, 9.191], [8.223, 7.359, 7.728], [0.26, 7.228, 6.547], [1.817, 6.752, 6.583], [8.934, 8.699, 5.568], [0.22, 1.158, 16.226], [0.901, 1.353, 23.143], [4.307, 4.636, 19.056], [3.495, 3.103, 22.058], [0.223, 8.77, 19.397], [8.744, 6.603, 22.035], [3.585, 6.451, 19.726], [2.379, 4.852, 21.763], [7.359, 7.754, 16.228], [7.624, 4.854, 21.75], [0.142, 4.835, 19.522], [4.866, 3.107, 23.532], [7.308, 10.098, 23.568], [6.16, 1.352, 23.154], [9.016, 9.944, 19.921], [3.496, 6.605, 22.056], [5.588, 2.845, 14.073], [8.742, 10.103, 22.034], [2.053, 3.101, 23.58], [8.856, 3.324, 19.968], [1.143, 6.558, 16.209], [4.034, 5.403, 17.216], [6.161, 4.853, 23.152], [10.11, 3.103, 23.51], [0.905, 4.851, 23.145], [9.778, 0.578, 17.415], [8.024, 2.902, 17.672], [0.857, 0.24, 19.493], [4.906, 1.359, 21.573], [4.906, 8.353, 21.572], [7.309, 6.603, 23.566], [2.051, 6.604, 23.572], [3.58, 0.025, 19.719], [7.625, 8.352, 21.748], [10.153, 1.356, 21.554], [7.319, 0.613, 18.482], [5.967, 3.425, 19.106], [10.153, 8.357, 21.555], [9.502, 8.308, 17.725], [3.283, 3.135, 20.009], [6.162, 8.351, 23.15], [5.552, 6.684, 16.617], [7.309, 3.104, 23.568], [0.905, 8.354, 23.143], [2.052, 8.741, 18.331], [3.494, 10.106, 22.055], [4.865, 10.106, 23.527], [8.007, 10.239, 15.396], [2.05, 10.104, 23.576], [8.231, 3.62, 15.771], [8.567, 6.208, 19.868], [6.055, 1.923, 17.733], [3.815, 2.588, 17.603], [10.112, 6.604, 23.51], [4.865, 6.605, 23.532], [3.908, 7.876, 16.82], [2.358, 1.59, 19.136], [9.608, 7.857, 14.541], [2.419, 6.787, 17.951], [9.669, 5.04, 17.756], [7.655, 4.642, 18.767], [8.742, 3.104, 22.035], [9.515, 1.379, 19.309], [2.377, 1.356, 21.76], [10.153, 4.852, 21.557], [1.757, 4.781, 18.188], [2.38, 8.357, 21.762], [4.903, 4.858, 21.572], [1.829, 1.326, 16.796], [10.109, 10.109, 23.509], [7.624, 1.353, 21.757], [9.645, 5.128, 15.133], [4.193, 9.429, 18.13], [6.027, 5.894, 18.641], [2.33, 3.594, 15.554], [0.825, 4.539, 16.34], [0.528, 9.655, 12.606], [9.208, 9.705, 13.895], [4.88, 0.351, 17.099], [9.103, 6.787, 16.321], [6.468, 2.41, 15.845], [5.02, 6.377, 14.612], [9.23, 5.553, 12.869], [10.18, 2.684, 15.9], [1.336, 7.742, 13.988], [6.425, 7.531, 19.992], [7.424, 5.285, 16.65], [7.881, 9.598, 17.272], [0.628, 2.737, 19.148], [3.989, 1.816, 14.898], [8.186, 9.452, 12.132], [2.815, 3.112, 11.741], [6.126, 2.097, 12.38]]}, "structure_after_r2SCAN": {"cell_angstrom": [10.5, 10.5, 29.0], "elements": "O O O O O Si Si O O O O O O O Si O O Si O O O Si Si Si Si O O Si O O O Si O Si O O O O O O O Si O O O Si O Si O O Si Si O O Si O Si O O Si Si O O O Si O Si O O Si O Si Hf Hf Hf Hf Hf O O O O Hf O O Hf O Hf Hf Hf O O O O Hf O Hf O O O O O O O O O O O O O O O Hf Hf O Hf O Hf O O O Hf O Hf O O O O Hf O Hf O Hf Hf Hf O O O O O O O O O Hf O O Zr O Zr O Zr O O Ca O Ca Ca O Zr O O O Ca O", "tags": "11101111001111100001111010001011000001101101100001000001001011000110000121212121212221212211122211122221221121121221221211112211111121221221221111111111111111111111", "positions_angstrom": [[0.607, 7.284, 19.116], [2.473, 7.591, 10.454], [2.077, 4.995, 10.325], [6.349, 4.383, 5.902], [6.961, 8.823, 9.596], [2.9, 2.706, 15.849], [1.886, 6.383, 11.316], [-0.016, 0.783, 14.607], [3.03, 7.819, 6.255], [0.044, 4.913, 8.633], [10.364, 0.286, 10.06], [0.164, 4.049, 12.3], [7.337, 4.558, 11.269], [5.309, 6.294, 11.713], [0.934, 0.181, 11.275], [4.617, 9.996, 6.423], [5.6, 1.878, 5.909], [1.66, 4.864, 8.689], [2.139, 3.711, 7.657], [5.874, 9.183, 18.0], [7.777, 7.071, 11.418], [4.434, 5.985, 13.048], [2.469, 8.914, 9.561], [7.954, 4.515, 6.167], [6.647, 5.994, 10.878], [3.749, 8.804, 8.604], [10.024, 2.492, 7.588], [2.183, 3.877, 6.036], [6.797, 2.583, 9.859], [4.959, 3.397, 7.982], [8.642, 2.256, 12.058], [10.099, 2.815, 11.518], [3.728, 3.622, 5.606], [8.817, 10.15, 6.303], [9.662, 0.844, 5.571], [1.021, 2.878, 5.441], [1.15, 9.013, 8.601], [4.314, 4.371, 13.105], [6.419, 6.313, 9.317], [2.187, 6.271, 8.094], [0.5, 6.736, 11.994], [7.238, 2.863, 11.371], [5.723, 0.973, 8.381], [9.473, 8.415, 10.002], [2.351, 10.168, 10.623], [6.803, 7.678, 8.454], [1.872, 5.429, 5.627], [10.202, 9.527, 9.085], [5.679, 7.827, 7.285], [0.923, 1.786, 11.636], [5.149, 3.364, 6.354], [10.038, 2.383, 5.96], [9.385, 9.998, 7.804], [8.171, 4.303, 7.782], [5.798, 0.552, 6.799], [4.124, 2.407, 10.241], [9.48, 3.697, 8.53], [8.848, 3.365, 5.42], [7.178, 4.223, 13.825], [4.233, 8.568, 7.09], [8.065, 8.586, 10.798], [9.553, 3.103, 10.009], [7.244, 10.468, 6.42], [8.555, 5.945, 5.65], [9.135, 7.288, 6.369], [2.882, 6.394, 12.658], [5.305, 2.331, 9.19], [8.223, 7.359, 7.728], [0.26, 7.228, 6.547], [1.817, 6.752, 6.583], [8.934, 8.699, 5.568], [0.027, 1.632, 15.946], [0.662, 1.892, 22.818], [4.065, 5.145, 18.754], [3.257, 3.642, 21.734], [0.028, 9.286, 19.101], [8.505, 7.142, 21.71], [3.402, 6.992, 19.416], [2.141, 5.391, 21.438], [7.167, 8.216, 16.034], [7.386, 5.393, 21.426], [-0.03, 5.333, 19.233], [4.628, 3.646, 23.207], [7.07, 10.636, 23.244], [5.922, 1.89, 22.83], [8.801, 10.444, 19.583], [3.258, 7.144, 21.731], [5.518, 3.015, 13.91], [8.503, 10.642, 21.709], [1.814, 3.64, 23.255], [8.669, 3.872, 19.68], [0.983, 6.995, 15.945], [3.814, 5.886, 16.908], [5.922, 5.392, 22.827], [9.872, 3.642, 23.185], [0.667, 5.389, 22.82], [9.574, 1.035, 17.109], [7.869, 3.351, 17.479], [0.628, 0.753, 19.193], [4.667, 1.898, 21.248], [4.668, 8.892, 21.247], [7.071, 7.142, 23.241], [1.813, 7.142, 23.247], [3.356, 0.528, 19.425], [7.387, 8.891, 21.423], [9.914, 1.895, 21.229], [7.132, 1.11, 18.244], [5.747, 3.957, 18.852], [9.915, 8.896, 21.23], [9.335, 8.792, 17.446], [3.032, 3.654, 19.694], [5.924, 8.889, 22.825], [5.374, 7.12, 16.351], [7.07, 3.643, 23.243], [0.666, 8.893, 22.818], [1.861, 9.254, 18.012], [3.256, 10.645, 21.73], [4.626, 10.645, 23.202], [7.8, 10.66, 15.164], [1.812, 10.643, 23.251], [8.072, 4.058, 15.582], [8.317, 6.748, 19.553], [5.83, 2.391, 17.572], [3.613, 3.05, 17.301], [9.873, 7.143, 23.185], [4.626, 7.144, 23.207], [3.761, 8.362, 16.528], [2.128, 2.077, 18.841], [9.47, 8.31, 14.394], [2.228, 7.305, 17.641], [9.49, 5.53, 17.492], [7.45, 5.157, 18.504], [8.504, 3.643, 21.71], [9.267, 1.91, 18.975], [2.139, 1.894, 21.435], [9.915, 5.39, 21.232], [1.616, 5.277, 17.936], [2.142, 8.896, 21.437], [4.665, 5.397, 21.248], [1.629, 1.758, 16.516], [9.87, 10.648, 23.184], [7.386, 1.891, 21.432], [9.48, 5.562, 14.914], [4.005, 9.905, 17.863], [5.808, 6.392, 18.325], [2.149, 4.014, 15.261], [0.67, 4.975, 16.105], [0.472, 9.799, 12.518], [9.039, 10.121, 13.709], [4.702, 0.827, 16.854], [8.917, 7.25, 16.082], [6.287, 2.857, 15.72], [4.97, 6.671, 14.387], [9.171, 5.626, 12.67], [10.013, 3.169, 15.685], [1.188, 7.996, 13.787], [6.144, 7.982, 19.732], [7.233, 5.724, 16.384], [7.689, 10.056, 17.067], [0.401, 3.24, 18.762], [3.768, 2.142, 14.622], [8.058, 9.646, 11.979], [2.805, 3.17, 11.759], [6.144, 2.14, 12.316]]}, "run_times": ["melt and quench of 2 cells with the learned potential PET-MAD, 64 runs (164 atoms): 1,963 to 5,732 s each on 4 vCPUs (AMD EPYC, Intel Xeon).", "r²SCAN relaxation, 127 runs (164 atoms): 104 to 916 s each on 16 vCPUs (AMD EPYC, Intel Xeon).", "HSE06 single point, 4 runs (164 atoms): 477 to 692 s each on 16 vCPUs (AMD EPYC, Intel Xeon)."]}